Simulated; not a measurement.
{"formula": "Mn3O4", "space_group": "I4_1/a", "property": "magnetic ground state among collinear orders", "method": {"name": "r²SCAN+U (U = 1.7 eV on Mn)", "program": "dft", "known_error": "On oxides and halides with a U in our tests, it told rightly whether a magnet has a net moment or is an antiferromagnet in 158 of 184, missed measured ordered moments by 0.3 μB on average, and gave an order to 10 of 11 that really have none. Its competing phases and elements may have used any of our builds. Put on one zero, their energies agreed within 0.13 meV per atom in nine of ten, but about one magnetic run in fifty ended in another state."}, "notes": ["The moments are spins alone, and a site's is that within a sphere whose radius is about 0.4 of its atom's shortest bond.", "A label such as Mn1 counts that element's sites, in the structure's order.", "In our tests on oxides, the gap in r²SCAN with a U missed measured ones by 0.5 eV on average, and was about as often too wide as too narrow."], "caution": "Some of these results are doubtful; see the notes after them.", "structure": {"origin_choice": 2, "cell": {"a": 6.148, "c": 8.298}, "sites": [["Mn", "4a", 0, 0.25, 0.125], ["Mn", "8d", 0, 0, 0.5], ["O", "16f", 0.0338, 0.0192, 0.7317]], "relaxed_in": "r²SCAN+U (U = 1.7 eV on Mn)", "starting_structure": "a guess, made by putting other elements into another crystal's structure, and relaxing or resizing it with learned potentials"}, "values": {"magnetic_order": "antiferromagnetic", "kind_of_order_is_decided_in_this_method": true, "net_moment_μB_per_formula_unit": 0.0, "site_moments_μB": {"Mn1": [4.03, -4.03], "Mn2": [3.4, -3.4, 3.37, -3.37], "O": 0.0}, "list_of_orders": [{"order": "the ground state's order (spins opposed in half of the Mn2–Mn2 pairs at 3.02 Å, 3/4 at 3.08 Å and 3/8 of the Mn1–Mn2 pairs at 3.49 Å)", "energy_meV_per_magnetic_atom": -13.8}, {"order": "spins opposed in half of the Mn2–Mn2 pairs at 3.02 Å, all at 3.08 Å and half of the Mn1–Mn2 pairs at 3.49 Å", "energy_meV_per_magnetic_atom": -10.3}, {"order": "spins opposed in none of the Mn2–Mn2 pairs at 3.02 Å, none at 3.08 Å and all of the Mn1–Mn2 pairs at 3.49 Å", "energy_meV_per_magnetic_atom": -10.2}, {"order": "spins opposed in all of the Mn2–Mn2 pairs at 3.02 Å, none at 3.08 Å and half of the Mn1–Mn2 pairs at 3.49 Å", "energy_meV_per_magnetic_atom": -6.5}, {"order": "parallel spins", "energy_meV_per_magnetic_atom": 0}]}, "measured": ["Measured on Mn3O4 (I41/amd): net moment 0.264 μB/atom (the net moment of a spiral magnetic structure, on a single crystal).", "Measured on Mn3O4 (spinel): saturation moment per atom 0.264 μB (4 K).", "Measured on Mn3O4 (body-centred tetragonal, I41/amd): saturation moment per atom 0.264 μB."], "ground_state": {"method": "r²SCAN+U", "program": "dft", "energy_above_hull_meV_per_atom": 13}, "notes_on_the_results": {"notes": ["By their coarse meshes of k-points, the list's energies can be several meV off.", "The crystal lies 13 meV per atom above another structure of this formula, a measured one (COD 9001963) in space group I4_1/amd.", "Spins are opposed in half of the Mn2–Mn2 pairs at 3.00 Å and in 3/4 at 3.07 Å.", "This is the lowest state found from 13 collinear starts. The list's distances and energies, per Mn, are from rougher runs with fewer k-points, on the structure relaxed from parallel spins. With the two compared states relaxed and with the full k-points, this state lies 15.7 meV per Mn below parallel spins. The list leaves out further states, from −9.0 up.", "In its magnetic order, a distortion shifts atoms by up to 0.01 Å, which is averaged out in the structure that is given. Before that averaging, 3/4 of Mn2 has 6 O (4 at 1.94 to 1.95 and 2 at 2.25 to 2.26 Å) and 1/4 has 6 O (4 at 1.93 to 1.95 and 2 at 2.24 to 2.27 Å).", "The electrons with a U may settle in several states, and this is the lowest that a search found in this cell."]}}